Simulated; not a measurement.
{"formula": "SrPdGe", "space_group": "P-6m2", "property": "relaxed structure and formation energy", "method": {"name": "r²SCAN", "program": "dft", "known_error": "On alloys and other crystals with few anions or none in our tests, it missed measured formation enthalpies by 0.05 eV per atom and volumes by 1.5% on average. Its competing phases and elements may have used any of our builds. Put on one zero, their energies agreed within 0.13 meV per atom in nine of ten, but about one magnetic run in fifty ended in another state."}, "notes": ["A learned potential took the relaxation's first steps, and DFT finished it. No distortion of lower symmetry was looked for, except any that an order of spins or orbitals brings, so the crystal may be unstable against one.", "The hull is built from a list of measured and predicted phases of these elements, in the same method. Most of those were relaxed by a learned potential and then loosely by DFT, which in a few left the potential's cell as it was.", "In our tests the cohesive energies of 22 transition metals missed by 0.4 eV per atom on average, and a compound carries its elements' errors in proportion.", "The states at the Fermi level are averaged over about 0.1 eV.", "The formation energy is relative to fcc Sr (ferromagnetic in r²SCAN, unlike the real metal; the moments lower that metal by about 8 meV per Sr atom), fcc Pd (ferromagnetic in r²SCAN, unlike the real metal; the moments lower that metal by about 10 meV per Pd atom) and diamond Ge."], "values": {"formation_energy_eV_per_atom": -0.732, "energy_above_hull_meV_per_atom": 65, "cohesive_energy_eV_per_atom": 3.99, "band_gap_eV": 0.0, "states_at_fermi_level_per_eV_per_atom": 0.71, "unenhanced_sommerfeld_coefficient_mJ_per_K2_per_mol_of_atoms": 1.67, "density_g_per_cm3": 6.09, "volume_Å3_per_atom": 24.22, "magnetic_order": "none", "dimensions_of_bonding": 3, "is_polar": false, "nearest_neighbours_Å": {"Pd–Ge": 2.48, "Sr–Pd": 3.36}, "neighbours": {"Sr": "6 Pd at 3.36 Å and 6 Ge at 3.36 Å", "Pd": "3 Ge at 2.48 Å and 6 Sr at 3.36 Å", "Ge": "3 Pd at 2.48 Å and 6 Sr at 3.36 Å"}, "lowest_mixture_of_other_formulas": [{"formula": "Sr5Pd6Ge6", "space_group": "Im-3m", "share_of_atoms": 0.708, "formation_energy_eV_per_atom": -0.785, "structure_is_by_analogy": true}, {"formula": "Sr2Pd2Ge", "space_group": "Fdd2", "share_of_atoms": 0.208, "formation_energy_eV_per_atom": -0.758, "structure_is_by_analogy": true}, {"formula": "SrGe", "space_group": "Cmcm", "share_of_atoms": 0.083, "formation_energy_eV_per_atom": -0.721, "structure_is_from": "the Materials Project"}], "energy_above_that_mixture_meV_per_atom": 42}, "structure": {"cell": {"a": 4.301, "c": 4.536}, "sites": [["Sr", "1a", 0, 0, 0], ["Pd", "1d", "1/3", "2/3", 0.5], ["Ge", "1f", "2/3", "1/3", 0.5]], "relaxed_in": "r²SCAN", "before_relaxation": {"source": "a calculated one from the Alexandria database", "space_group": "P-6m2", "cell": {"a": 4.383, "c": 4.39}, "sites": [["Sr", "1a", 0, 0, 0], ["Pd", "1d", "1/3", "2/3", 0.5], ["Ge", "1f", "2/3", "1/3", 0.5]]}}, "notes_on_the_results": {"notes": ["The crystal lies 65 meV per atom above another structure of this formula, one from Alexandria in space group P2_1/c. That structure has a formation energy of −0.797 eV per atom and 23.5 Å³ per atom, and is listed with 12 atoms in its primitive cell. On its own mesh of k-points, that structure's gap is zero in r²SCAN.", "No lower state came from starting with parallel or opposed spins."]}, "run_times": {"relaxation_and_ground_state": ["The learned potential PET-MAD, first guess at the structure, which DFT may not use (3 atoms): 14 s on 4 vCPUs (Intel Xeon).", "r²SCAN single point, 8 runs: from 5 s (3 atoms, 8×8×8 k-mesh, spin-polarised, light settings) to 21 s (6 atoms, 256 k-points, spin-polarised, light settings) on 4 vCPUs, summing to 81 s.", "r²SCAN relaxation (3 atoms, 648 k-points, 5 steps): 11 s on 4 vCPUs (Intel Xeon).", "r²SCAN relaxation (3 atoms, 3,840 k-points, 5 steps): 23 s on 16 vCPUs (Intel Xeon).", "r²SCAN single point with band energies (3 atoms, 9×9×9 k-mesh, bands at 236 k-points): 6 s on 4 vCPUs (AMD EPYC).", "Together these used 14 vCPU-minutes."]}}